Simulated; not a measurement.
{"formula": "Fr3WH7", "space_group": "Fmm2", "property": "refractive index and optical absorption", "method": {"name": "r²SCAN by independent particles, moved to HSE06's gap, without excitons, local fields, phonons or spin–orbit coupling", "program": "dft", "known_error": "We have no test on magnets, and in our tests on 54 other crystals with direct gaps over 1.2 eV, it missed the refractive index measured below the gap by 3% on average."}, "notes": ["In a magnet one shift for all transitions is crude, and those within an ion's own shell, which colour many such crystals, are missing. If p, d or f levels of W form a band edge, spin–orbit coupling mixes them, which can brighten a weak or forbidden transition, though not one that parity forbids.", "Spin–orbit coupling, which is left out, may change the gap and this spectrum.", "The onsets share the error of HSE06's gap. In our one test on a magnet of a 4d or 5d metal HSE06's gap was about 2 eV wider than the measured one, and in 44 magnetic insulators of 3d metals it missed by 0.7 eV on average.", "The remaining notes are on the crystal's structure and ground state.", "Nearly all the compounds of Fr from which the hull is built are copies of like elements' compounds, so a missing competing phase is likelier than usual.", "The magnetic orders were compared without spin–orbit coupling, which is strong on W, and can change which is lowest.", "r²SCAN can choose the wrong magnetic order, or give one to a crystal that really has none."], "caution": "The crystal's structure or ground state is in some doubt; see the notes after the results.", "structure": {"cell": {"a": 9.502, "b": 10.028, "c": 9.269}, "sites": [["Fr", "4a", 0, 0, 0], ["Fr", "8b", 0.25, 0.25, 0.2373], ["W", "4a", 0, 0, 0.4812], ["H", "4a", 0, 0, 0.677], ["H", "8c", 0, 0.1859, 0.4812], ["H", "8d", 0.1074, 0, 0.3239], ["H", "8d", 0.182, 0, 0.5367]], "relaxed_in": "r²SCAN", "starting_structure": "a guess, made by putting other elements into another crystal's structure, with its cell estimated from like compounds, by learned potentials and a fit to DFT's volumes"}, "values": {"refractive_index_at_long_wavelengths": 1.89, "electronic_permittivity": 3.56, "refractive_index_at_589_nm": 1.95, "refractive_index_at_589_nm_by_polarisation": {"along a": 1.96, "along b": 1.97, "along c": 1.94}, "birefringence_at_long_wavelengths": 0.016, "birefringence_at_589_nm": 0.023, "abbe_number": null, "onset_of_direct_absorption_at_1_per_μm_eV": 2.67, "onset_above_band_gap_eV": 0.29, "onset_of_direct_absorption_at_10_per_μm_eV": 4.31, "direct_absorption_at_589_nm_per_μm": 0, "efficiency_of_an_ideal_solar_cell_0.5_μm_thick_by_direct_absorption_percent": 5.9}, "ground_state": {"method": "r²SCAN", "program": "dft", "energy_above_hull_meV_per_atom": 0, "magnetic_order": "antiferromagnetic"}, "notes_on_the_results": {"notes": ["Every transition is moved up by 0.72 eV, which makes the least direct gap 2.45 eV, as in HSE06. The band gap in HSE06 is 2.38 eV, and without phonons nothing is absorbed between the two.", "The transition across r²SCAN's least direct gap is forbidden or nearly so: its Kane energy 2|p|²/m is under 0.01 eV. No transition at that point up to 3.0 eV higher has a mean Kane energy of 1 eV.", "The polarisations' onsets lie close together: their spread, from where one reaches 1 per μm to where all do, is 0.05 eV.", "Up to 9 eV, the mean ε₂, smoothed by 0.1 eV, has peaks of 0.69 at 2.8 eV, 1.7 at 4.8 eV, 4.2 at 6.5 eV and 4.1 at 7.5 eV.", "The mean index rises by 0.0945 from 656 to 486 nm, for an Abbe number of 10.1, which doesn't count, since the crystal absorbs at or near those wavelengths.", "Sunlight (AM1.5G) offers 7.7 mA/cm² above the band gap of 2.38 eV, of which a film 500 nm thick on a mirror, with no reflection at its front, absorbs 3.1 by direct transitions. With only the radiative loss of a perfect absorber with that gap, a film's efficiency would be 5.9%.", "The remaining notes are on the crystal's structure and ground state.", "Without a U, the gap in r²SCAN of a compound with moments on an open d shell can be several times too narrow."]}, "run_times": {"this_property": ["HSE06 single point with band energies (22 atoms, 16 k-points, bands at 3 k-points, spin-polarised): 34 s on 32 vCPUs (Intel Xeon).", "r²SCAN single point with independent-particle optics, 2 runs (22 atoms, 96 k-points, spin-polarised): 21 s (1 k-point for the optics, 46 empty bands) and 8.8 min (95 empty bands, k·p interpolation between the k-points) on 16 vCPUs (AMD EPYC).", "Together these used 2.7 vCPU-hours."]}}